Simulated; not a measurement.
{"step": "SiH* → H* + Si*", "face": "Mo₃Si(110)", "about": "Part of a network of reactions for the thermal atomic layer deposition of Mo3Si on itself. The slab was cut from the crystal at rev-vdW-DF2's lattice (a = 4.891 Å), and is 6.7 Å thick, with its lowest 44% of atoms held and Si outermost. In rev-vdW-DF2 it had the lowest surface energy of 15 endings of 5 low-index faces that aren't polar, each in its smallest cell, at chemical potentials midway between those of the film's equilibria with its two neighbouring solids. In rev-vdW-DF2's tests of this slab with Cl, CO and an adatom, a finer k-mesh than the energies' moved an energy of adsorption by up to 0.008 eV (0.5%), a wider cell (where the site was the same) by 0.005 eV (0.3%), and more held layers by 0.05 eV (3.1%), where the percentages are of those energies' mean size.", "method": "Plane-wave PAW DFT in our DFT code. rev-vdW-DF2 made the structures and vibrations, from starts that learned potentials proposed, and r²SCAN+rVV10, optB88-vdW and RPBE are single points on those structures. optB88-vdW is close kin to rev-vdW-DF2, so their agreement shows little, and RPBE has no dispersion, so it binds large fragments too weakly. A star marks what is adsorbed. Each fragment is alone in its cell on a clean face, where a film that grows is crowded and rough. Energies are electronic, with no zero-point energy unless they say so. The slab is Mo48Si24, with its lowest 32 atoms held, in a cell of 1.35 nm² by 22.5 Å, with a dipole correction. Its k-mesh is 2×2 shifted for structures and 3×3 shifted for energies, which are extrapolated from a Gaussian smearing of 0.2 eV. Each energy had a search for lower electronic states. rev-vdW-DF2's also tested for a magnet, and the other methods have spin only where it found one. Wavenumbers are with the slab held still, so by the reduced mass the stretch of a bond to one of its atoms is too low, by up to about half where that atom is much the lighter. Reactants and products are each at their lowest found, and apart, from runs that aren't among those timed here. Atoms count as bonded within 1.22 times the sum of their covalent radii plus 0.1 Å, and hollows of different stacking aren't told apart.", "search": "The learned potential PET-MAD began 18 scans and 40 guesses with the bonds half made, and refined the lowest, which it also tried at 24 other places. Another learned potential climbed from 32 copies of the lowest tops. DFT tried 3 of the lowest paths, and a lower one may exist. Moves between sites and conformers are taken to be faster than the step. One calculator jumped between all these structures, which is the likely cause of any warning on its trajectory's energy.", "known_errors": ["Against 15 barriers of small molecules on Ru, Rh, Ir and NiAl, derived from measurements (three are those of functionals that match molecular beams, one of them RPBE), the mean absolute error was 0.41 eV (46% of the mean size) in rev-vdW-DF2, 0.50 (55%) in r²SCAN+rVV10, 0.35 (39%) in optB88-vdW and 0.16 (18%) in RPBE. On average rev-vdW-DF2 put the 7 from the gas 0.56 eV (77%) too low, the 5 splittings on the surface 0.29 eV (31%) too low and the 3 recombinations 0.28 eV (22%) too high. In rev-vdW-DF2, 29 differences between them of over 0.2 eV (0.87 on average) were 58% off, and 86% had the right sign. So rev-vdW-DF2 missed our pass mark (0.2 eV and 25%, with differences under 50% off and 85% right in sign). RPBE met it. Trends between faces are barely tested. No measured case had a halogen, a precursor or a large ligand, or was on Mo or a silicide.", "A random 162 steps were searched again on PET-MAD alone, about three times as hard and from another seed. In rev-vdW-DF2 its top was over 0.1 eV lower (about 14% of a typical barrier) in 24, and that much higher in 11. Only 10 of the lower ones were converged saddles that lead to the products, and those were at most 0.5 eV lower.", "As a test of the program alone, VASP made r²SCAN+rVV10 single points on the same structures for 1099 steps of smaller fragments without spin. Its barriers differed from our DFT code's by a mean 0.004 eV (0.6% of their mean size), and by at most 0.03."], "outcome": "The top is a saddle that was converged on DFT's forces, with a negative curvature along its mode. DFT relaxations from its two sides gave the structures before and after it. Those could stop at 0.05 eV/Å, so either may be a shelf and no true minimum.", "top_above_the_reactants_eV": {"rev-vdW-DF2": 0.29, "r²SCAN+rVV10": 0.39, "optB88-vdW": 0.35, "RPBE": 0.37, "range": "0.10 eV, 29% of their mean size (0.10 eV without RPBE)"}, "reaction_energy_eV": {"rev-vdW-DF2": 0.02, "r²SCAN+rVV10": 0.04, "optB88-vdW": 0.14, "RPBE": 0.16, "range": "0.14 eV, of values near zero (0.12 eV without RPBE)", "signs": "too near zero to tell"}, "rates": {"about": "By transition-state theory, at kT/h over the highest in free energy of the top and the two sides, with no tunnelling, diffusion or count of equivalent paths. Where two fragments meet, a constant is per site, and is to be multiplied by both coverages. The adsorbate's atoms vibrate harmonically on a rigid slab, with imaginary modes and those under 50 cm⁻¹ raised to that, which understates the entropy of what is loosely bound.", "°C": [200, 300, 400], "forward": {"rev-vdW-DF2_zero_point_change_to_the_top_eV": -0.06, "rev-vdW-DF2_prefactor_over_the_top_at_300_°C_per_s": "6.5e+12", "log10_rate_constant_per_s": {"rev-vdW-DF2": [10.3, 10.8, 11.1], "r²SCAN+rVV10": [9.2, 9.9, 10.3], "optB88-vdW": [9.7, 10.2, 10.6], "RPBE": [9.5, 10.1, 10.5], "range": [1.1, 0.9, 0.8], "range_without_RPBE": [1.1, 0.9, 0.8]}}, "backward": {"rev-vdW-DF2_zero_point_change_to_the_top_eV": -0.05, "rev-vdW-DF2_prefactor_over_the_top_at_300_°C_per_s": "6.7e+12", "log10_rate_constant_per_s": {"rev-vdW-DF2": [10.5, 10.9, 11.3], "r²SCAN+rVV10": [9.6, 10.2, 10.7], "optB88-vdW": [11.1, 11.4, 11.7], "RPBE": [11.1, 11.4, 11.7], "range": [1.5, 1.2, 1.0], "range_without_RPBE": [1.5, 1.2, 1.0]}}}, "in_rev-vdW-DF2": {"apart": {"SiH*": "Si to 2 Mo and 2 Si", "H*": "H to 3 Mo", "Si*": "Si to 3 Mo and 1 Si"}, "along_the_path": {"before": {"eV_against_the_top_on_the_structures_mesh": -0.04, "parting_Si1–H2_Å": 1.67, "bonded": "Si to 2 Mo and 2 Si; H to 1 Mo"}, "top": {"eV_against_the_top_on_the_structures_mesh": 0.0, "parting_Si1–H2_Å": 1.86, "bonded": "Si to 2 Mo and 2 Si; H to 1 Mo"}, "after": {"eV_against_the_top_on_the_structures_mesh": -0.17, "parting_Si1–H2_Å": 2.5, "bonded": "Si to 3 Mo and 1 Si; H to 1 Mo"}}, "at_the_top": {"bonds_to_the_slab_Å": {"Si1–Si(s)": [2.45, 2.49], "Si1–Mo(s)": [2.63, 2.75], "H2–Mo(s)": [1.8]}, "own_bonds_Å": {"Si1–H2": 1.86}, "bader_charge_e": -0.23, "bader_charges_e": {"Si1": 0.16, "H2": -0.39}, "work_function_eV": {"clean": 4.7, "with_it": 4.8}, "d_band_centre_of_the_bonded_atoms_when_clean_eV": -0.34, "largest_move_of_a_slab_atom_Å": 0.12, "wavenumbers_cm-1": "172i 189 258 283 628 1495", "structure_Å": "Si1 0.00 0.00 1.04; H2 -1.57 -0.97 1.25; Mo(s) 0.74 0.05 -1.61; Mo(s) -1.72 -1.23 -0.53; Si(s) 0.74 2.18 0.09; Si(s) 0.75 -2.12 0.08"}}, "run_times": ["a search for a fragment's poses with the learned potential PET-MAD (74 atoms): 130 s on 16 vCPUs (AMD EPYC).", "a search for a step's saddles with the learned potential PET-MAD (74 atoms): 547 s on 16 vCPUs (AMD EPYC).", "rev-vdW-DF2 search for a saddle and its ends in our DFT code, with the learned potential PET-MAD choosing the steps, 2 runs (74 atoms): 440 to 570 s each on 16 vCPUs (AMD EPYC).", "rev-vdW-DF2 relaxation of a slab in our DFT code (72 atoms): 31 s on 16 vCPUs (AMD EPYC).", "rev-vdW-DF2 single point on a slab in our DFT code, with a search for lower electronic states, 3 runs (72 to 74 atoms): 19 to 281 s each on 16 vCPUs (AMD EPYC).", "r²SCAN+rVV10 single point on a slab in our DFT code, with a search for lower electronic states, 2 runs (72 to 74 atoms): 95 to 188 s each on 16 vCPUs (AMD EPYC, Intel Xeon).", "optB88-vdW single point on a slab in our DFT code, with a search for lower electronic states, 2 runs (72 to 74 atoms): 30 to 62 s each on 16 vCPUs (AMD EPYC).", "RPBE single point on a slab in our DFT code, with a search for lower electronic states, 2 runs (72 to 74 atoms): 39 to 48 s each on 16 vCPUs (AMD EPYC).", "searches for saddles and their ends with a learned potential, and not DFT (74 atoms): 5 s on one shared H100.", "rev-vdW-DF2 force constants of an adsorbate by finite differences in our DFT code (74 atoms): 172 s on 16 vCPUs (AMD EPYC)."]}